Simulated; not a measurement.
{"title": "On bare amorphous HfO₂, one Hf atom takes 1 tfac", "sort": "removal by an acid", "process": "A model of a step in thermal atomic layer etching. Materials and reagents are varied systematically, so this pair needn't be a known or workable etch.", "surface": "bare amorphous HfO₂. The reacting atom is one of the top Hf atoms, chosen for its low coordination. It starts with 5 O as neighbours.", "notation": "Each energy is that of its equation's right side less the left, so it's negative where energy is released. What isn't in square brackets is a gas. tfac is trifluoroacetylacetonate.", "series": [{"series": "On oxides, a metal atom takes 1 tfac", "what_changes": "the surface", "here": "bare amorphous HfO₂"}, {"series": "On bare amorphous HfO₂, one Hf atom takes 1 of an anionic ligand", "what_changes": "the ligand", "here": "tfac"}, {"series": "On bare amorphous HfO₂, one Hf atom takes one tfac after another", "what_changes": "their number", "here": 1}], "method": {"slab": "The slab was cut from a glass that the learned potential PET-MAD-S 1.6 quenched from the melt, and that r²SCAN+rVV10 relaxed to zero stress. Its lower part is held, and carries three split water molecules. That potential placed the water, and annealed the slab, and r²SCAN+rVV10 then chose among several forms. For this record DFT relaxed all but the 49 held atoms of the slab's 93 (Hf₂₈H₆O₅₉), in a periodic cell of 11.05 by 10.82 Å at 92° (1.19 nm²) that is 30 Å high.", "dft": "Plane-wave PAW DFT in our DFT code, with a cutoff of 570 eV (around which the plane waves fade out), the Γ point alone, Gaussian smearing of 0.02 eV and a dipole correction. Each gas is one molecule in a box, at the same cutoff. Structures were converged on r²SCAN+rVV10's own forces, to 0.03 eV/Å unless a doubt says otherwise, by our optimiser, in which a learned potential only chooses the next point. Each energy is then a single point with a search for lower electronic states, magnetic ones included. The values in HSE06-D3(BJ), rev-vdW-DF2, RPBE and ωB97M-V are such single points on r²SCAN+rVV10's structures, and not those methods' own minima or saddles. RPBE has no dispersion term, so can put a state that dispersion binds, as it does a large adsorbed molecule, far too high.", "search": "Each changed surface was searched with the potential PET-MAD-S 1.6, learned from r²SCAN without spin, with D3(BJ) added, in 480 relaxations from random starts, short hot dynamics, ligands placed anew, hops of anions and hops of protons. Only forms in which every ligand is whole and bonded to the reacting atom, and no other metal atom has moved by over 1.6 Å, were counted. Those counts include a deeper search, from new starts and with more moves of anions, for the surface with 1 tfac on its Hf atom and 1 H on its O atoms. Molecules' shapes and spins were searched with the learned potential OrbMol-v2. DFT relaxed the lowest one or few of each, and its own lowest is given. A lower form may exist."}, "known_errors": ["This sort missed our check against whether acetylacetone etches oxide powders continuously, a little or not at all, which tests only an order. Over 9 cases, the energy of an atom's whole removal from one flat face in r²SCAN+rVV10 put 7 of 20 like pairs (35%) in the measured order, where the mark was 75% and chance gives 50%. So these energies alone don't tell which oxides an acid etches. No other acid was tested. Split afterwards, 4 of 6 pairs of one valence were right, but only 3 of the other 14. The likely reason is that these energies lack the entropy of the gas that is used up, and so favour a metal that takes more ligands.", "A search with twice the effort and another seed led DFT to a form of one of the changed surfaces over 0.1 eV lower in 11 of 46 repeated cases (by up to 1.33 eV). Those repeats were made without any deeper search. On halides, slabs with 1.5 to 2.1 times the atoms changed 12 cases' energies by 0.076 eV on average (2.1% of their mean size), and by at most 0.22. VASP, on the same structures and where it found the same total moments, changed 26 cases' energies by 0.035 eV on average (1.3% of their mean size), and by at most 0.18. A finer k-mesh changed 24 cases' energies by 0.007 eV on average (0.2% of their mean size), and by at most 0.08.", "With two or more ligands on the atom, one search alone can miss a far lower form. ", "Molecules and crystals passed our check of the changes between like cases, against measured or tabulated enthalpies, which include the vibrations that these energies lack. r²SCAN+rVV10's mean errors, with their shares of the enthalpies' mean size, were 0.17 eV (5%) for 19 sublimations of halides, 0.10 eV (9%) for 13 gaseous dimers and adducts, 0.31 eV (33%) for 9 gas reactions that each exchange two to four F for Cl (half of it from InF₃ alone) and 0.33 eV (35%) for 4 reactions that form gaseous acetylacetonates. In the first two groups its values mostly lie above the enthalpies. On r²SCAN+rVV10's structures the four shares were 4, 8, 50 and 52% in HSE06-D3(BJ); 11, 10, 39 and 46% in rev-vdW-DF2; 43, 42, 41 and 53% in RPBE; 4, 5, 35 and 24% in ωB97M-V.", "Energies are electronic ones, extrapolated to no smearing, with no zero-point, thermal or entropy terms and no spin–orbit coupling. They hold for this slab and coverage, and the slab's size wasn't varied for this case.", "These are differences between minima. No barrier was calculated, nor any decomposition of the ligands, and each gas is the one written molecule, though some would condense or form larger ones."], "doubts": ["This is one patch of 1.2 nm² of one glass, whose sites differ from each other and from other patches'."], "values": [{"quantity": "energy to take up the last ligand from its acid", "definition": "[the starting surface] + Htfac → [the surface with 1 tfac on its Hf atom and 1 H on its O atoms]", "eV": {"r²SCAN+rVV10": -3.31, "HSE06-D3(BJ)": -3.29, "rev-vdW-DF2": -2.83, "RPBE": -1.54, "ωB97M-V": -3.45}, "agreement": "The 4 methods with dispersion agree on the sign, and span 0.62 eV, or 19% of r²SCAN+rVV10's value. RPBE, without dispersion, has the same sign as r²SCAN+rVV10."}], "states": {"about": "All of these are r²SCAN+rVV10's, unless a key names another method. An atom's number is its place in the cell, and a bonded neighbour is any atom within about 1.3 times the sum of the covalent radii. A slab's gap and edges are those of the whole thin slab at its k-points, surface states and underside included, so they aren't the material's own. The dipole is the whole cell's, and is positive where its positive end is on top. Numbers differ from state to state. Positions are those of the reacting atom, its ligands and their bonded neighbours, or of the atoms around a vacancy, with the vacuum along +z.", "each": [{"state": "the starting surface", "formula": "Hf₂₈H₆O₅₉", "bonded_neighbours_Å": {"Hf84": "O68 2.01, O83 2.01, O54 2.02, O81 2.06, O78 2.22"}, "bonds_that_tie_it_to_the_surface_Å": {"Hf84": [2.01, 2.01, 2.02, 2.06, 2.22]}, "bader_charges_e": {"Hf84": 2.67}, "gap_eV": {"r²SCAN+rVV10": 4.29, "HSE06-D3(BJ)": 5.35}, "band_edges_from_the_vacuum_eV": {"r²SCAN+rVV10": {"highest_filled": -7.09, "lowest_empty": -2.8}, "HSE06-D3(BJ)": {"highest_filled": -7.79, "lowest_empty": -2.43}}, "dipole_e_Å": -0.37}, {"state": "the surface with 1 tfac on its Hf atom and 1 H on its O atoms", "formula": "Hf₂₈C₅H₁₁O₆₁F₃", "other_starts_relaxed_by_dft_lie_higher_by_eV": [0.04, 0.09, 0.18], "bonded_neighbours_Å": {"Hf84": "O81 2.05, O68 2.06, O103 2.08, O78 2.10, O83 2.13, O54 2.16", "H108": "O82 0.96"}, "bonds_that_tie_it_to_the_surface_Å": {"Hf84": [2.05, 2.06, 2.1, 2.13, 2.16]}, "ligands'_bonds_to_metal_atoms_Å": ["tfac: O94–Hf79 2.10, O103–Hf84 2.08"], "rise_from_its_starting_place_Å": 0.11, "bader_charges_e": {"Hf84": 2.74, "O94": -1.27, "O103": -1.27, "sum over the ligands": -0.73}, "gap_eV": {"r²SCAN+rVV10": 2.93, "HSE06-D3(BJ)": 3.99}, "band_edges_from_the_vacuum_eV": {"r²SCAN+rVV10": {"highest_filled": -6.3, "lowest_empty": -3.36}, "HSE06-D3(BJ)": {"highest_filled": -7.01, "lowest_empty": -3.01}}, "dipole_e_Å": 0.14}, {"state": "Htfac", "formula": "C₅H₅O₂F₃", "bonded_neighbours_Å": {"H1": "O11 1.02"}, "bader_charges_e": {"H1": 0.65, "O11": -1.19}}]}, "run_times": ["r²SCAN+rVV10 relaxation in our DFT code, with the learned potential PET-MAD choosing the steps, 5 runs (93 to 108 atoms): 36 to 264 s each on 16 vCPUs (AMD EPYC, Intel Xeon).", "r²SCAN+rVV10 single point in our DFT code, with a search for lower electronic states, 5 runs (93 to 108 atoms): 109 to 356 s each on 16 vCPUs (AMD EPYC, Intel Xeon).", "search for low forms with the learned potential PET-MAD and D3(BJ), 4 runs (96 to 108 atoms): 1,976 to 2,325 s each on 16 vCPUs (AMD EPYC, Intel Xeon).", "search for low forms with the learned potential PET-MAD and D3(BJ) (93 atoms): 1,671 s on 32 vCPUs (AMD EPYC).", "rev-vdW-DF2 single point in our DFT code, with a search for lower electronic states, 2 runs (93 to 108 atoms): 45 to 57 s each on 16 vCPUs (AMD EPYC).", "RPBE single point in our DFT code, with a search for lower electronic states, 2 runs (93 to 108 atoms): 38 to 55 s each on 16 vCPUs (AMD EPYC).", "HSE06-D3(BJ) single point in our DFT code, with a search for lower electronic states (93 atoms): 17 s on one H200.", "ωB97M-V single point in our DFT code, with a search for lower electronic states (93 atoms): 49 s on one H200.", "HSE06-D3(BJ) single point in our DFT code, with a search for lower electronic states (108 atoms): 529 s on 16 vCPUs (AMD EPYC).", "ωB97M-V single point in our DFT code, with a search for lower electronic states (108 atoms): 1,906 s on 16 vCPUs (AMD EPYC).", "search for a molecule's low forms with the learned potential OrbMol-v2 (15 atoms): 101 s on 8 vCPUs (AMD EPYC).", "r²SCAN+rVV10 relaxation of a molecule in our DFT code, with the learned potential OrbMol-v2 choosing the steps (15 atoms): 47 s on 16 vCPUs (AMD EPYC).", "r²SCAN+rVV10 single point of a molecule in our DFT code, with a search for lower electronic states (15 atoms): 43 s on 16 vCPUs (AMD EPYC).", "rev-vdW-DF2 single point of a molecule in our DFT code, with a search for lower electronic states (15 atoms): 20 s on 16 vCPUs (AMD EPYC).", "RPBE single point of a molecule in our DFT code, with a search for lower electronic states (15 atoms): 10 s on 16 vCPUs (AMD EPYC).", "HSE06-D3(BJ) single point of a molecule in our DFT code, with a search for lower electronic states (15 atoms): 19 s on one H200.", "ωB97M-V single point of a molecule in our DFT code, with a search for lower electronic states (15 atoms): 22 s on one H200."]}